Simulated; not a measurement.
{"formula": "Ni2P", "space_group": "P-62m", "property": "relaxed structure and ground state", "method": {"name": "r²SCAN-L", "program": "VASP 6.6.1", "in_general": "The crystal is relaxed with density functional theory in VASP, a plane-wave PAW code, using r²SCAN-L, a meta-GGA functional that takes the density's Laplacian in place of the orbitals' kinetic energy, with spin. DFT starts from a learned potential's guess (PET-MAD or PET-OMat) where that lies near the starting structure, and from the starting structure too where the guess goes far. A few collinear magnetic orders are tried wherever a moment survives, and the relaxation keeps the starting symmetry unless such an order lowers it. All this is at 0 K, for perfectly ordered crystals, without zero-point energy, spin–orbit coupling, a Hubbard U or long-range dispersion forces. VASP gives the energies, forces and stresses, and our own optimiser moves the atoms and the cell, with the stress corrected for the finite cutoff. With moments it converges badly in VASP at these settings. In our tests on 16 small magnets a tenth of its runs failed, and only four crystals had a result after four or more hours on 16 CPUs. Four elements that it doesn't take here converged in it to energies that seem too low by over 0.1 eV per atom, and a compound could do the same.", "caveats": ["In our tests this functional took one or more elements, which it isn't run on, to energies that seem too low by over 0.1 eV per atom. A compound could do the same."]}, "structure": {"cell": {"a": 5.862, "c": 3.374}, "sites": [["Ni", "3f", 0.3989, 0, 0], ["Ni", "3g", 0.7401, 0, 0.5], ["P", "1a", 0, 0, 0], ["P", "2d", "1/3", "2/3", 0.5]], "relaxed_in": "r²SCAN-L", "starting_structure": "a measured one from the Crystallography Open Database", "before_relaxation": {"space_group": "P-62m", "cell": {"a": 5.859, "c": 3.382}, "sites": [["Ni", "3f", 0.4043, 0, 0], ["Ni", "3g", 0.7425, 0, 0.5], ["P", "1a", 0, 0, 0], ["P", "2d", "1/3", "2/3", 0.5]]}}, "values": {"volume_Å3_per_atom": 11.16, "density_g_per_cm3": 7.36, "formation_energy_eV_per_atom": -0.407, "band_gap_eV": 0.0, "magnetic_order": "none"}, "measured": ["Measured at an unlisted temperature: a = 5.859 Å and c = 3.382 Å (Arkiv foer Kemi 23, 335, 1965; COD 1537576). The relaxed volume is 0.1% smaller. In the measured cell, the relaxed fractional coordinates put every atom within 0.04 Å of its measured place."], "notes_on_the_results": {"notes": ["Relaxed Ni₂P: space group P-62m, 9 atoms in the primitive cell, 11.16 Å³ per atom, 7.36 g/cm³", "Neighbours: Ni1 has 5 P (1 at 2.34 and 4 at 2.46 Å) and 6 Ni (2 at 2.62 and 4 at 2.66 Å). Ni2 has 4 P (2 at 2.20 and 2 at 2.27 Å) and 8 Ni (2 at 2.62, 2 at 2.64 and 4 at 2.66 Å) [NiP₄ tetrahedron, angles 96 to 115°]. P1 has 9 Ni (6 at 2.27 and 3 at 2.34 Å) [PNi₉ tricapped trigonal prism]. P2 has 9 Ni (3 at 2.20 and 6 at 2.46 Å) [PNi₉ tricapped trigonal prism].", "Formation energy: −0.407 eV per atom, from ferromagnetic fcc Ni (space group Fm-3m) and black P (space group Cmce; measured enthalpies usually start from red P or else from white P, which lies higher).", "Magnetism: no moments. No lower state came from starting with parallel or opposed spins.", "Band gap (r²SCAN-L): none, so it is a metal. The density of states at the Fermi level, averaged over about 0.1 eV, is 0.72 per eV per atom."]}, "run_times": {"this_calculation": ["VASP, r²SCAN-L single point, 7 runs (9 atoms): from 2.9 min (96 k-points, spin-polarised, light settings) to 7.8 min (360 k-points, spin-polarised, light settings) on 4 vCPUs, summing to 34 min.", "VASP, r²SCAN-L single point, 4 runs (spin-polarised, light settings): from 3.1 min (9 atoms, 360 k-points) to 13 min (18 atoms, 180 k-points) on 16 vCPUs, summing to 24 min.", "The learned potential PET-OMat, finite-difference Hessian to precondition DFT's relaxation, 2 runs (9 atoms): 9 to 12 s each on 4 vCPUs (AMD EPYC).", "VASP, r²SCAN-L relaxation, 2 runs (9 atoms): 3.5 min (588 k-points, 3 steps) and 3.7 min (225 k-points, 4 steps) on 16 vCPUs.", "VASP, r²SCAN-L single point with band energies (9 atoms, 588 k-points, bands at 120 k-points): 4.4 min on 16 vCPUs (AMD EPYC).", "Together these used 12 vCPU-hours."]}}